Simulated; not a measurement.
{"formula": "AmV(PO4)2", "space_group": "C2/m", "property": "effective masses", "method": {"name": "r²SCAN+U without spin–orbit coupling or phonons, as the bare bands' conductivity masses, averaged over each edge's carriers at 300 K", "program": "The DFT code and BoltzTraP2 26.3.1"}, "notes": ["A carrier's mass is the harmonic mean over directions.", "The distance to the next band is the least at one k-point, among the states within 0.1 eV of the edge.", "The masses are averaged over magnetic domains.", "The moments are held in their order, which a real crystal may have lost at 300 K. Another order, even of nearly the same energy, can halve or double a heavy mass.", "Values are capped at 50 mₑ. A heavier mass is only rough, and the interpolation's noise can make it far too light.", "These masses can depend strongly on the U, and with the same U two codes differed by a quarter in one of our tests. Real carriers in such a crystal may hop as small polarons, which are left out.", "In reality an actinide's 5f bands are much changed by spin–orbit coupling and by correlation, which are left out, so the figures for any edge that is made of them are only a rough guide.", "The remaining notes are on the crystal's structure and ground state.", "Nearly all the compounds of Am from which the hull is built are copies of like elements' compounds, so a missing competing phase is likelier than usual.", "A partly filled 5f shell has several states in r²SCAN, and a calculation can end in one that is up to 0.1 eV per atom above the lowest, with another gap and another ranking of the magnetic orders. In our tests against measurement, r²SCAN bound trivalent americium too weakly, by about 0.8 eV for each Am atom, and tetravalent by 0.4. So it can make americium divalent where it really isn't.", "The ground state's moments on americium are the spins alone, without the orbital moments that spin–orbit coupling brings. In trivalent americium, the usual kind, the orbital moment cancels the spin, so americium may really have no moment.", "r²SCAN puts the filled 5f levels of americium too high and the empty ones too low, so the real gap may be much wider than r²SCAN's, as it was by 1.5 to 2 eV in our tests of three dioxides.", "r²SCAN+U can choose the wrong magnetic order, or give one to a crystal that really has none."], "caution": "Some of these results are doubtful; see the notes after them.", "structure": {"cell": {"a": 7.937, "b": 5.226, "c": 7.126, "beta": 94.18}, "sites": [["Am", "2a", 0, 0, 0], ["V", "2c", 0, 0, 0.5], ["P", "4i", 0.3679, 0, 0.7278], ["O", "4i", 0.2395, 0, 0.56], ["O", "4i", 0.2991, 0, 0.9228], ["O", "8j", 0.0214, 0.2556, 0.2831]], "relaxed_in": "r²SCAN+U (U = 1 eV on V)", "starting_structure": "a guess, made by putting other elements into another crystal's structure, with its cell estimated from like compounds, by learned potentials and a fit to DFT's volumes"}, "values": {"electron_mass_mₑ": 39, "electron_masses_by_direction_mₑ": {"at 2° from c": 30, "at 2° from the normal to the bc plane": 35, "along b": "over 50"}, "electron_density_of_states_mass_mₑ": 16, "effective_density_of_conduction_states_at_300_K_per_cm3": 1.7e+21, "distance_to_the_next_conduction_band_of_its_spin_eV": 1.09, "hole_mass_mₑ": 15, "hole_masses_by_direction_mₑ": {"normal to the bc plane": 9.0, "along b": 19, "along c": 31}, "hole_density_of_states_mass_mₑ": 12, "effective_density_of_valence_states_at_300_K_per_cm3": 1e+21, "distance_to_the_next_valence_band_of_its_spin_eV": 0.02}, "ground_state": {"method": "r²SCAN+U", "program": "dft", "energy_above_hull_meV_per_atom": 22, "magnetic_order": "antiferromagnetic"}, "notes_on_the_results": {"notes": ["Electrons: 29.7 mₑ at 2° from c, 35.3 at 2° from the normal to the bc plane and 67 along b, with a harmonic mean of 39.0. Their density-of-states mass, with all bands and valleys, is 16.5 mₑ. At the edge's own wavevector, the next band of its spin lies 1.14 eV higher. Among the states within 0.1 eV of the edge, that vertical distance falls to about 1.09 eV.", "The gap of these bands, 0.59 eV, is well under HSE06's, 2.67, so their edges may be other states than the real ones, or have other shapes.", "The real crystal may be a metal, without these band edges.", "The magnetic cell is twice as large as the crystal's primitive cell. That folds the bands, so the next band can be the same one, brought from another wavevector.", "The remaining notes are on the crystal's structure and ground state.", "In its magnetic order, a distortion strains the crystal by up to 0.2%, which is averaged out in the structure that is given."], "on_the_method": {"known_error": "We have no test on magnets or on bands as narrow as its electrons' and holes', whose masses depend strongly on the functional and the U, and whose real carriers often hop as small polarons."}}, "run_times": {"this_property": ["r²SCAN+U single point with band energies, 5 runs (24 atoms, 144 k-points, spin-polarised): from 35 s (bands at 1 k-point) to 3.0 min (bands at 320 k-points) on 16 vCPUs, summing to 10 min.", "BoltzTraP2, band interpolation and Boltzmann transport (24 atoms, 10 bands, 239 irreducible k-points): 5 s on 4 vCPUs (AMD EPYC).", "Together these used 2.7 vCPU-hours."]}}